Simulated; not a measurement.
{"formula": "Rb2LiDyBr6", "space_group": "Fm-3m", "property": "phonon spectrum", "method": {"name": "harmonic phonons by finite displacements in r²SCAN+rVV10", "program": "Our DFT code for the forces and phonopy 4.13 for the interpolation, with our own scripts for the force constants and sums", "known_error": "In our tests of r²SCAN, 11 of 136 crystals with a measured structure had an imaginary mode, and in 7 crystals whose lowest mode was at 20i to 73i cm⁻¹, VASP's lay within 9 cm⁻¹ of it."}, "notes": ["The force constants are from frozen waves at 6 distinct wavevectors, on a superlattice that is at least 21 Å across.", "The LO–TO splitting is from Born charges and ε∞ found by perturbation theory in our DFT code with r²SCAN.", "The optical frequencies at Γ are without the shift of the longitudinal modes.", "The zone's boundary is listed only where a wave doubles the cell.", "The dispersion's lines are in the reciprocal axes of the conventional cell, and run from Γ up to the wave that doubles the primitive cell. A point with * is interpolated, which is least sure for the lowest branches, and can make a real mode imaginary. At ζ = 0 the longitudinal modes have their shift for that direction.", "A negative frequency is an imaginary one.", "Our tests of these vibrations against measurement had no crystal with a partly filled 4f shell in the core.", "The remaining notes are on the crystal's structure and ground state.", "Dy is calculated as trivalent, with its 4f electrons held in the core, so their moment and levels are left out. Its PAW file is pslibrary's, regenerated with an added f projector that was set by agreement with VASP.", "The gap in r²SCAN+rVV10 is usually too narrow, but the 4f levels that are left out, above all Pr's and Tb's, can really lie inside a wide gap, and make the real one narrower still."], "caution": "Some of these results are doubtful; see the notes after them.", "values": {"has_imaginary_modes": true, "most_imaginary_frequency_cm-1": -30, "most_imaginary_at": "Γ", "highest_frequency_cm-1": 271, "optical_frequencies_at_gamma_cm-1": [-30, -30, -30, 42, 42, 42, 42, 42, 42, 51, 51, 51, 77, 77, 77, 87, 87, 87, 146, 146, 180, 180, 180, 193, 234, 234, 234], "highest_longitudinal_frequency_at_gamma_cm-1": 269, "frequencies_at_zone_boundary_cm-1": {"X": [-29, 34, 34, 37, 37, 38, 43, 43, 54, 56, 56, 58, 58, 58, 60, 66, 66, 75, 76, 76, 89, 147, 175, 180, 180, 180, 184, 232, 232, 232], "L": [23, 23, 30, 30, 30, 32, 40, 40, 41, 41, 42, 47, 63, 66, 66, 76, 76, 81, 82, 82, 96, 155, 155, 170, 170, 171, 210, 228, 228, 271]}, "dispersion_cm-1": {"(ζ, 0, 0)": {"ζ = 0": [-30, -30, -30, 0, 0, 0, 42, 42, 42, 42, 42, 51, 51, 51, 53, 77, 77, 87, 87, 87, 94, 146, 146, 180, 180, 193, 199, 234, 234, 269], "ζ = 1/2": [-30, 21, 21, 23, 23, 40, 40, 40, 40, 43, 43, 52, 54, 54, 63, 77, 77, 81, 81, 88, 88, 147, 156, 176, 180, 180, 198, 233, 233, 256], "ζ = 1": [-29, 34, 34, 37, 37, 38, 43, 43, 54, 56, 56, 58, 58, 58, 60, 66, 66, 75, 76, 76, 89, 147, 175, 180, 180, 180, 184, 232, 232, 232]}, "(ζ, ζ, 0)": {"ζ = 0": [-30, -30, -30, 0, 0, 0, 42, 42, 42, 42, 42, 51, 51, 51, 53, 77, 77, 87, 87, 87, 94, 146, 146, 180, 180, 193, 199, 234, 234, 269], "ζ = 1/2": [17, 24, 26, 31, 33, 40, 40, 40, 43, 44, 44, 49, 56, 56, 65, 75, 78, 80, 81, 84, 93, 153, 155, 170, 172, 180, 204, 228, 233, 261], "ζ = 1": [-29, 34, 34, 37, 37, 38, 43, 43, 54, 56, 56, 58, 58, 58, 60, 66, 66, 75, 76, 76, 89, 147, 175, 180, 180, 180, 184, 232, 232, 232]}, "(ζ, ζ, ζ)": {"ζ = 0": [-30, -30, -30, 0, 0, 0, 42, 42, 42, 42, 42, 51, 51, 51, 53, 77, 77, 87, 87, 87, 94, 146, 146, 180, 180, 193, 199, 234, 234, 269], "ζ = 1/4*": [-18, -15, -15, 20, 20, 37, 41, 41, 42, 43, 43, 46, 54, 56, 56, 78, 78, 84, 84, 85, 96, 150, 150, 176, 176, 180, 207, 230, 230, 268], "ζ = 1/2": [23, 23, 30, 30, 30, 32, 40, 40, 41, 41, 42, 47, 63, 66, 66, 76, 76, 81, 82, 82, 96, 155, 155, 170, 170, 171, 210, 228, 228, 271]}}, "density_of_states": {"bin_width_cm-1": 20, "percent_of_modes": [2, 16, 26, 14, 10, 0, 0, 6, 10, 2, 2, 7, 2, 1], "percent_imaginary": 2.6}, "mean_frequency_cm-1": null, "zero_point_energy_meV_per_atom": null, "vibrational_entropy_J_per_K_mol_atoms": null, "isochoric_heat_capacity_J_per_K_mol_atoms": null}, "structure": {"cell": {"a": 10.848}, "sites": [["Rb", "8c", 0.25, 0.25, 0.25], ["Li", "4a", 0, 0, 0], ["Dy", "4b", 0.5, 0.5, 0.5], ["Br", "24e", 0.246, 0, 0]], "relaxed_in": "r²SCAN+rVV10", "starting_structure": "a measured one from the Crystallography Open Database"}, "ground_state": {"method": "r²SCAN+rVV10", "program": "our DFT code", "energy_above_hull_meV_per_atom": 11, "magnetic_order_without_4f_moments": "none"}, "notes_on_the_results": {"notes": ["There are imaginary modes at 3 of the 6 wavevectors that were calculated. The lowest calculated mode is 30i cm⁻¹ at Γ. It has 100% of its kinetic energy on Br. Br moves furthest. So the crystal would distort at 0 K, unless zero-point motion prevents it. Heat can make such a structure stable, which harmonic phonons can't show.", "The sums over the modes don't count as values, since they need every mode to be real. With every imaginary mode, which is 2.6% of all, taken as a real one of the same size, the sums over the zone give a mean frequency of 95 cm⁻¹, a zero-point energy of 17.7 meV per atom, and at 298 K an entropy of 51.5 and a heat capacity of 24.3 J/(K·mol of atoms). The lowest gap in the spectrum runs from 96 to 146 cm⁻¹.", "The remaining notes are on the crystal's structure and ground state.", "The crystal's relaxation began in space group I4/mmm with 10 atoms in the primitive cell, and ended within 0.03 Å of the higher symmetry of space group Fm-3m."]}, "run_times": {"this_property": ["Our DFT code, r²SCAN+rVV10 single point, 5 runs (10 atoms, 4×4×4 k-mesh): 7 to 14 s each on 4 vCPUs (AMD EPYC), summing to 63 s.", "Our DFT code, r²SCAN+rVV10 single point, 20 runs: from 11 s (20 atoms, 32 k-points) to 29 s (40 atoms, 16 k-points) on 16 vCPUs (AMD EPYC), summing to 7.1 min.", "Our DFT code, r²SCAN DFPT permittivity and Born charges with their ground state (10 atoms, 3×3×3 k-mesh, 4×4×4 k-mesh for the field's response in a reduced basis, 8×8×8 k-mesh for the sum of the electric susceptibility): 65 s on 4 vCPUs (AMD EPYC).", "phonopy, phonon spectrum and thermal properties from given force constants (10 atoms): 4 s on 4 vCPUs (AMD EPYC).", "phonopy, phonon density of states from given force constants (10 atoms): 4 s on 4 vCPUs (AMD EPYC).", "phonopy, phonon dispersion from given force constants (10 atoms): 2 s on 4 vCPUs (AMD EPYC).", "Together these used 2.1 vCPU-hours."]}}